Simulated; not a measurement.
{"formula": "Ir4Si5", "space_group": "P2_1/m", "property": "a calculation that gave no result", "of": {"calculation": "a search for hops in a learned potential", "settings": {"ion": "Si", "by": "interstitial"}}, "method": {"name": "a search for hops in a learned potential, for the crystal as relaxed in r²SCAN", "program": "UPET 0.3.1, and the DFT code"}, "caution": "The crystal's structure or ground state is in some doubt; see the notes after the results.", "structure": {"cell": {"a": 5.912, "b": 3.622, "c": 12.376, "beta": 100.14}, "sites": [["Ir", "2e", 0.1043, 0.25, 0.2733], ["Ir", "2e", 0.2177, 0.25, 0.0489], ["Ir", "2e", 0.2948, 0.25, 0.7306], ["Ir", "2e", 0.2995, 0.25, 0.5009], ["Si", "2e", 0.0296, 0.25, 0.8583], ["Si", "2e", 0.4677, 0.25, 0.2246], ["Si", "2e", 0.4944, 0.25, 0.922], ["Si", "2e", 0.6438, 0.25, 0.6371], ["Si", "2e", 0.8917, 0.25, 0.4256]], "relaxed_in": "r²SCAN", "starting_structure": "a calculated one from the Materials Project"}, "ground_state": {"method": "r²SCAN", "program": "dft", "energy_above_hull_meV_per_atom": 0, "magnetic_order": "none"}, "notes_on_the_results": {"notes": ["No barrier is given for interstitial Si, since the search in the learned potential failed to reach the saddle of a hop that may decide the barrier, and a second search, in PET-OMat, gave no sound path either. So DFT had no sound path to calculate. The search ran in the learned potential PET-MAD, in a supercell of 72 atoms that repeats every 9.4 Å, with the crystal's lattice held. The interstitial and its saddles were then relaxed again in a cell of 288 atoms (15.5 Å), whose energies are given. The interstitial can rest in several forms. Form A is at (0.04, 0.75, 0.41), with 4 Si at 2.35 to 2.39 Å and 6 Ir at 2.37 to 2.54 Å. Form B, which is 0.33 eV higher, is at (0.91, 0.25, 0.04), with 4 Ir at 2.30 to 2.64 Å and 4 Si at 2.44 to 2.73 Å. Form C, which is 0.65 eV higher, is at (0.81, 0.25, 0.10), with 5 Si at 2.39 to 2.70 Å and 4 Ir at 2.43 to 2.62 Å. Energies are counted from the interstitial's lowest form. The interstitial's lowest hops are one from form B to form C, of 1.03 Å, with its saddle at 0.70 eV; one from form A to form A, in which 2 atoms move, but not in step, by 2.05 and 2.03 Å, at 0.97 eV; one from form B to form C, in which 2 atoms move together, by 2.21 and 2.07 Å, at 1.02 eV; one from form B to form B, in which 2 atoms move together, by 2.23 and 2.21 Å, at 1.03 eV; one from form C to form C, in which 2 atoms move together, by 2.08 and 2.07 Å, at 1.03 eV. Of 40 candidate hops, 25 were followed to a saddle. As the potential relaxes them, without DFT, the hops that it followed to a saddle cross the crystal along b at 0.97 eV, which is at best an upper limit. That figure doesn't count as a value. Halfway along, and roughly relaxed by the potential in the smaller cell, one hop whose saddle wasn't reached lies at 1.51 eV. The search broke down there, so that is no result. Its band had its highest image at 10.11 eV when given up, which is no result either. The search was then repeated with PET-OMat as the potential. As the potential relaxes them, without DFT, the hops that it followed to a saddle cross the crystal along b at 0.72 eV, which is at best an upper limit. That figure doesn't count as a value. Halfway along, and roughly relaxed by the potential in the smaller cell, one hop whose saddle wasn't reached lies at 0.25 eV. The search broke down there, so that is no result. Its band had its highest image at 29.60 eV when given up, which is no result either. Every barrier, place, length and energy here, but the perfect crystal's, comes from structures that the learned potential relaxed and DFT didn't. Fixed settings of the search for hops, unless a run says otherwise: BFGS relaxes the defect's forms to 0.015 eV/Å or for 150 steps, whichever comes first. Each hop is first relaxed halfway along, in up to 5 of the roomiest ways past the atoms in between. Only hops that may bear on a barrier, and a few more, get a band, by one of those ways. Another way gets one only if its middle lies below that band's top, so a lower way can be missed. A band starts with 5 to 9 images between its ends, and has springs of 1 eV/Å² and the improved tangent. FIRE moves it to 0.3 eV/Å or for 25 steps, and then, with its top image climbing and looser limits for the others, to 0.04 eV/Å or for 80 steps. A band that passes a resting place is split there. A top image that hasn't settled is then moved on its own, by BFGS. A hop is given up if its ends relax to other places, if over 0.12 eV/Å is left on its top image, or if an atom jumps over 2.2 Å between images. In a larger cell BFGS relaxes each form and saddle to 0.01 eV/Å or for 110 steps, with a saddle kept from moving along its band. Any band still running 120 minutes into the search is stopped, and so is any relaxation at 180 minutes. Within one search, any second potential only recalculates the energies, with no atom moved, and its figures aren't given here.", "The remaining notes are on the crystal's structure and ground state.", "Learned potentials relaxed some other structures of this formula and put them higher, and DFT didn't calculate them, so one may still be lower."]}, "run_times": {"this_calculation": ["The learned potential PET-MAD, relaxations and nudged elastic bands for an interstitial's hops, then single points of the smaller cell in PET-OMat (73 atoms, at least 25 paths, minima and saddles relaxed again with 289 atoms): 2.1 h on 16 vCPUs (AMD EPYC).", "The learned potential PET-OMat, relaxations and nudged elastic bands for an interstitial's hops, then single points of the smaller cell in PET-MAD (73 atoms, at least 24 paths, minima and saddles relaxed again with 289 atoms): 77 min on 16 vCPUs (AMD EPYC).", "Together these used 53 vCPU-hours."]}}